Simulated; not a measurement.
{"formula": "MnFe", "space_group": "P-3m1", "property": "plasma frequency and Fermi velocity", "method": {"name": "r²SCAN", "program": "The DFT code and BoltzTraP2 26.3.1", "known_error": "In our tests on 28 metals, its plasma frequencies missed the measured ones by 13% in the median and were mostly too high, most of all in the magnets Fe and FeSn, at 1.7 and 2.6 times the measured."}, "notes": ["BoltzTraP2 interpolated the bands from 4577 irreducible k-points. The sums over the Fermi surface are at 300 K, without spin–orbit coupling. The plasma frequency is Drude's, unscreened. All electrons are taken to have one mean free path λ, which isn't calculated. Correlations that make electrons heavier are left out.", "These are the figures of the magnetic order that is given, and can change much with that order.", "The remaining notes are on the crystal's structure and ground state.", "r²SCAN puts the magnetic metals Cr, Fe and Co too low in energy beside many of their compounds, so one that has been made can seem unstable, most of all where that element is among its competing phases.", "r²SCAN can give a metal moments that are too large, or that the real one lacks, and can choose the wrong order.", "r²SCAN's large moments on Mn made several metals' volumes over 5% too large in our tests."], "caution": "The crystal's structure or ground state is in some doubt; see the notes after the results.", "values": {"plasma_frequency_eV": 3.51, "rms_fermi_velocity_1e5_m_per_s": 2.62, "resistivity_times_mean_free_path_1e-16_ohm_m2": 12.7, "lowest_plasma_frequency_eV": 2.58, "highest_plasma_frequency_eV": 3.89, "resistivity_times_mean_free_path_along_best_axis_1e-16_ohm_m2": 11.3, "resistivity_times_mean_free_path_along_worst_axis_1e-16_ohm_m2": 17.0}, "structure": {"cell": {"a": 2.689, "c": 8.54}, "sites": [["Mn", "2d", "1/3", "2/3", 0.1275], ["Fe", "2d", "1/3", "2/3", 0.624]], "relaxed_in": "r²SCAN", "starting_structure": "a calculated one from the Alexandria database"}, "ground_state": {"method": "r²SCAN", "program": "dft", "energy_above_hull_meV_per_atom": 181, "magnetic_order": "antiferromagnetic"}, "notes_on_the_results": {"notes": ["The plasma frequency is 3.89 eV in the ab plane and 2.58 along c, with a root mean square of 3.51. On their own k-mesh, these sums have 0.92 states per eV and atom at the Fermi level.", "The resistivity times λ is 11.3 × 10⁻¹⁶ Ω m² in the ab plane and 17.0 along c, with a harmonic mean of 12.7.", "The remaining notes are on the crystal's structure and ground state.", "Another structure of this formula, one from the Materials Project in space group P4/mmm, lies 66 meV per atom below the crystal."]}, "run_times": {"this_property": ["r²SCAN single point with band energies, 18 runs (8 atoms, 900 k-points, spin-polarised): from 10 s (bands at 90 k-points) to 55 s (bands at 572 k-points) on 16 vCPUs, summing to 6.9 min.", "BoltzTraP2, band interpolation and Boltzmann transport, 4 runs (8 atoms, 16 bands): from 11 s (90 irreducible k-points) to 22 s (1,661 irreducible k-points) on 4 vCPUs (AMD EPYC), summing to 56 s.", "BoltzTraP2, band interpolation and Boltzmann transport (8 atoms, 16 bands, 4,577 irreducible k-points): 1.7 min on 32 vCPUs (Intel Xeon).", "Together these used 2.8 vCPU-hours."]}}